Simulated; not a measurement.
{"material": "amorphous Hf₇₁Zr₂₂Al₇ oxide", "family": "amorphous high-κ oxides", "design": {"base": "Hf", "second": "Al", "second_percent": 7, "third": "Zr", "third_percent": 22, "fourth": null, "fourth_percent": 0, "nitrogen": 0}, "nominal_atomic_percent": {"Al": 2.36, "Hf": 23.95, "O": 66.27, "Zr": 7.42}, "method": "One cell of this glass, which learned potentials quenched from the melt and DFT then relaxed. One cell's values scatter about the glass's. Springs kept the hot anions from pairing. So fast a quench leaves more disorder than a real glass has, and the composition may really crystallise or unmix. VASP then calculated the cells in r²SCAN+rVV10 at one k-point, without spin. A cell counts as relaxed if no force is over 0.15 eV/Å. A learned potential proposes how the ions follow a strain or a field, and directions in which it slides are pinned. That can leave one cell's modulus a fifth too high. The moduli are Voigt's averages, an upper bound. Neighbours are counted within 1.32 times the cation's usual distance to its three nearest anions, and their means are over the cations. The mean bond length averages each kind of bond's median. The formation energy is from the elements' crystals and molecules, whose runs had their own cutoff and k-meshes, with no correction. The electrons' responses are plain r²SCAN's. The spectrum is of independent electrons on a finer mesh, with the empty bands raised by HSE06's shift. Tauc's line is fitted where α is 30,000 to 200,000 per cm, and no gap is given where it ends well below the cells' lowest transitions. The index is at 633 nm, from ε∞ in a finite field, with that spectrum's dispersion.", "check_against_measurements": {"summary": "Against measurements on dense films and bulk glasses of oxides and oxynitrides, this method's mean error, and its root-mean-square error in a change, were: density 1% low and 5% (45 cases); Young's modulus 18% low and 21% (29 cases); index 1% high and 3% (34 cases); dielectric constant κ 3% low and 37% (76 cases); Tauc gap 13% low and 23% (31 cases, and 1 with no value). Over amorphous materials of all sorts, they were 1% high and 2% for 50 bond lengths, and 1% high and 13% for 53 coordination numbers. No formation energy or thermal conductivity was compared.", "properties": {"density": {"bar": "met", "least_change_taken_as_resolved": "12%"}, "Young's modulus": {"bar": "missed, with an error in a change of 21% (23% among films), against a bar of 11% and 64% for predicting no change", "least_change_taken_as_resolved": "26%"}, "refractive index": {"bar": "missed, with an error in a change of 4.1% among films, against a bar of 3.5% and 19% for predicting no change", "least_change_taken_as_resolved": "7%"}, "dielectric constant κ": {"bar": "missed, with an error in a change of 37% (45% among films), against a bar of 15% and 90% for predicting no change", "least_change_taken_as_resolved": "57%"}, "Tauc gap": {"bar": "missed, with an error in a change of 23%, against a bar of 9% and 39% for predicting no change", "least_change_taken_as_resolved": "26%"}, "mean bond length": {"bar": "missed, with an error in a change of 2.7% among films, against a bar of 2% and 22% for predicting no change", "least_change_taken_as_resolved": "4%"}, "mean coordination number": {"bar": "missed, with an error in a change of 13% (15% among films), against a bar of 10% and 69% for predicting no change", "least_change_taken_as_resolved": "17%"}}}, "atoms_in_the_cell": {"Al": 2, "Hf": 24, "O": 65, "Zr": 7}, "density_g_per_cm3": 8.702, "youngs_modulus_gpa": 177.372, "mean_coordination": 6.606, "mean_bond_length_angstrom": 2.11, "formation_energy_ev_per_atom": -3.714, "static_dielectric_constant": 21.227, "refractive_index": 2.136, "tauc_gap_ev": 5.387, "bulk_modulus_gpa": 164.375, "shear_modulus_gpa": 67.179, "electronic_dielectric_constant": 4.428, "hse06_gap_between_levels_at_gamma_ev": 5.294, "failures": [], "structure_from_the_learned_potential": {"cubic_cell_side_angstrom": 10.489, "positions_angstrom": {"Al": [[7.506, 8.163, 5.037], [10.444, 8.622, 8.424]], "Hf": [[5.122, 9.356, 6.036], [8.566, 1.947, 8.605], [5.386, 7.223, 0.497], [7.618, 5.42, 6.061], [5.656, 4.136, 2.472], [1.806, 6.777, 3.008], [8.39, 4.395, 0.186], [2.98, 9.581, 1.568], [10.358, 9.605, 3.048], [10.284, 7.159, 5.536], [7.207, 8.299, 8.091], [0.326, 4.912, 7.851], [6.213, 0.342, 3.241], [8.489, 9.856, 0.29], [2.871, 4.159, 0.472], [3.052, 2.03, 3.108], [3.439, 9.766, 8.904], [2.94, 6.739, 7.893], [0.881, 2.267, 5.488], [9.003, 0.021, 6.125], [4.935, 7.252, 3.796], [8.45, 6.64, 2.432], [3.088, 2.377, 8.185], [2.056, 9.728, 5.641]], "O": [[4.179, 5.447, 7.016], [4.382, 2.846, 6.625], [4.387, 1.121, 9.308], [6.331, 8.944, 3.841], [0.175, 0.32, 4.858], [2.501, 1.088, 4.887], [7.308, 0.612, 9.583], [1.376, 6.303, 6.593], [8.485, 7.397, 6.479], [1.621, 3.469, 7.066], [4.309, 2.855, 1.364], [2.239, 3.533, 4.394], [3.733, 7.725, 2.181], [3.132, 6.244, 4.36], [7.525, 1.346, 6.981], [8.884, 8.541, 2.01], [7.184, 9.474, 6.233], [6.704, 10.346, 1.347], [4.277, 0.428, 2.429], [6.744, 3.915, 7.158], [10.136, 8.775, 10.192], [7.868, 6.521, 4.33], [1.814, 5.512, 9.238], [1.211, 8.357, 1.766], [9.377, 3.887, 8.908], [1.87, 8.22, 9.082], [9.5, 3.015, 1.16], [7.725, 4.583, 2.196], [9.474, 6.03, 0.727], [1.191, 8.363, 4.347], [9.115, 8.903, 4.596], [7.465, 3.674, 4.685], [4.081, 3.807, 9.316], [2.172, 0.051, 10.46], [6.645, 2.246, 2.143], [2.491, 0.52, 7.485], [3.273, 8.613, 7.024], [1.816, 2.953, 1.791], [3.713, 8.992, 4.594], [1.588, 0.431, 2.449], [10.168, 2.956, 4.148], [8.889, 9.527, 8.098], [1.759, 2.729, 9.762], [9.589, 5.133, 6.229], [9.807, 0.949, 9.804], [5.343, 0.66, 5.154], [4.346, 9.041, 0.125], [0.391, 8.934, 6.715], [5.393, 9.278, 8.07], [6.966, 3.06, 9.796], [4.76, 2.947, 3.963], [7.146, 8.26, 10.107], [10.143, 6.794, 8.601], [5.388, 5.28, 4.186], [7.865, 1.056, 4.293], [5.806, 7.452, 5.691], [9.983, 1.649, 6.984], [10.351, 6.386, 3.555], [4.45, 6.61, 9.293], [6.387, 6.95, 2.241], [6.862, 6.316, 7.825], [1.727, 5.729, 1.31], [6.674, 5.562, 10.358], [9.524, 0.538, 1.875], [4.453, 5.337, 1.335]], "Zr": [[8.603, 2.703, 3.068], [3.779, 4.423, 5.281], [6.309, 2.373, 5.778], [0.722, 1.531, 0.692], [5.863, 1.452, 0.228], [5.691, 4.865, 8.682], [0.675, 6.992, 10.471]]}}, "structure_relaxed_by_dft": {"cubic_cell_side_angstrom": 10.471, "positions_angstrom": {"Al": [[7.507, 8.17, 5.016], [10.422, 8.614, 8.402]], "Hf": [[5.119, 9.331, 6.013], [8.54, 1.939, 8.585], [5.387, 7.224, 0.498], [7.5, 5.458, 6.024], [5.67, 4.139, 2.486], [1.821, 6.775, 2.991], [8.367, 4.37, 0.179], [2.98, 9.575, 1.564], [10.355, 9.594, 3.049], [10.228, 7.123, 5.506], [7.2, 8.29, 8.074], [0.282, 4.91, 7.815], [6.218, 0.342, 3.234], [8.481, 9.848, 0.286], [2.861, 4.163, 0.48], [3.052, 2.024, 3.106], [3.434, 9.745, 8.883], [2.917, 6.716, 7.875], [0.892, 2.25, 5.487], [8.993, 0.017, 6.114], [4.941, 7.22, 3.779], [8.467, 6.622, 2.41], [3.063, 2.378, 8.179], [2.054, 9.695, 5.631]], "O": [[4.184, 5.448, 7.009], [4.364, 2.838, 6.631], [4.361, 1.124, 9.286], [6.302, 8.924, 3.852], [0.197, 0.311, 4.856], [2.512, 1.074, 4.876], [7.283, 0.61, 9.571], [1.366, 6.278, 6.556], [8.442, 7.404, 6.483], [1.61, 3.47, 7.051], [4.319, 2.864, 1.362], [2.237, 3.513, 4.392], [3.739, 7.73, 2.174], [3.155, 6.214, 4.332], [7.509, 1.346, 6.962], [8.885, 8.526, 2.01], [7.171, 9.474, 6.214], [6.697, 10.307, 1.349], [4.295, 0.444, 2.4], [6.72, 3.911, 7.137], [10.108, 8.756, 10.169], [7.934, 6.542, 4.322], [1.784, 5.498, 9.206], [1.215, 8.346, 1.75], [9.345, 3.874, 8.888], [1.865, 8.212, 9.058], [9.498, 3.017, 1.155], [7.734, 4.576, 2.195], [9.447, 6.019, 0.682], [1.192, 8.337, 4.326], [9.111, 8.89, 4.591], [7.449, 3.655, 4.657], [4.047, 3.813, 9.302], [2.169, 0.06, 10.44], [6.634, 2.231, 2.155], [2.47, 0.512, 7.465], [3.28, 8.582, 7.005], [1.823, 2.954, 1.794], [3.707, 8.96, 4.579], [1.599, 0.428, 2.456], [10.171, 2.939, 4.133], [8.873, 9.535, 8.092], [1.742, 2.738, 9.751], [9.503, 5.144, 6.225], [9.786, 0.95, 9.789], [5.331, 0.657, 5.141], [4.354, 9.052, 0.122], [0.378, 8.902, 6.691], [5.384, 9.259, 8.051], [6.939, 3.052, 9.775], [4.749, 2.959, 3.966], [7.132, 8.232, 10.096], [10.119, 6.791, 8.556], [5.45, 5.273, 4.255], [7.876, 1.029, 4.278], [5.844, 7.414, 5.682], [9.967, 1.642, 6.977], [10.347, 6.367, 3.51], [4.403, 6.592, 9.315], [6.387, 6.921, 2.253], [6.836, 6.305, 7.85], [1.72, 5.724, 1.296], [6.624, 5.529, 10.383], [9.515, 0.539, 1.869], [4.423, 5.341, 1.416]], "Zr": [[8.603, 2.693, 3.064], [3.768, 4.418, 5.285], [6.292, 2.373, 5.768], [0.722, 1.534, 0.691], [5.827, 1.431, 0.244], [5.674, 4.841, 8.68], [0.67, 6.978, 10.44]]}}, "run_times": ["melt and quench on the learned potential PET-MAD-S 1.6 (with VASP's single points, to correct its pressure), 6 runs (98 to 103 atoms): 4,079 to 8,638 s each on 4 vCPUs (AMD EPYC, Intel Xeon).", "r²SCAN+rVV10 relaxation in VASP, 6 runs (98 to 103 atoms): 354 to 826 s each on 16 vCPUs (AMD EPYC).", "r²SCAN response to a field in VASP, 4 runs (98 to 103 atoms): 934 to 2,095 s each on 16 vCPUs (AMD EPYC, Intel Xeon).", "r²SCAN+rVV10 force constants in VASP, 4 runs (98 to 103 atoms): 515 to 872 s each on 16 vCPUs (AMD EPYC).", "r²SCAN+rVV10 elastic constants in VASP, 6 runs (98 to 103 atoms): 835 to 2,017 s each on 16 vCPUs (AMD EPYC, Intel Xeon).", "HSE06 levels in VASP, 4 runs (98 to 103 atoms): 267 to 418 s each on 16 vCPUs (AMD EPYC).", "r²SCAN optical spectrum in VASP, 4 runs (98 to 103 atoms): 553 to 922 s each on 16 vCPUs (AMD EPYC, Intel Xeon)."]}